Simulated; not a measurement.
{"formula": "ZrMn4Ni15", "space_group": "P4/mmm", "property": "magnetic ground state among collinear orders", "method": {"name": "r²SCAN", "program": "dft", "known_error": "On metals of V to Ni other than oxides and halides in our tests, it told rightly whether a magnet has a net moment or is an antiferromagnet in 82 of 96, made strong magnets' net moments 14% too large on average, and gave moments to 13 of 22 that have no magnetic order. Its competing phases and elements may have used any of our builds. Put on one zero, their energies agreed within 0.13 meV per atom in nine of ten, but about one magnetic run in fifty ended in another state."}, "notes": ["The moments are spins alone, and a site's is that within a sphere whose radius is about 0.4 of its atom's shortest bond.", "A label such as Mn1 counts that element's sites, in the structure's order.", "Moments that are too large can reverse the polarisation's sign, as they do in iron.", "In our tests r²SCAN made most magnetic metals' net moments too large, a few by over half. A weak moment can be several times too large, and even a large one may not be real."], "caution": "Some of these results are doubtful; see the notes after them.", "values": {"magnetic_order": "ferromagnetic", "kind_of_order_is_decided_in_this_method": false, "net_moment_μB_per_formula_unit": 22.16, "magnetisation_T": 1.12, "site_moments_μB": {"Zr": -0.1, "Mn1": 3.61, "Mn2": 3.54, "Ni2": 0.75, "Ni3": 0.66, "Ni4": 0.76, "Ni5": 0.38, "Ni6": 0.76}, "spin_polarisation_at_fermi_level_percent": -38, "list_of_orders": [{"order": "parallel spins", "energy_meV_per_magnetic_atom": 0}, {"order": "spins opposed in none of the Mn1–Mn2 pairs at 3.48 Å, none of the Mn2–Mn2 pairs at 3.49 Å, none of the Mn1–Mn1 pairs at 3.60 Å and all at 7.38 Å", "energy_meV_per_magnetic_atom": 2.0}, {"order": "spins opposed in none of the Mn1–Mn2 pairs at 3.48 Å, all of the Mn2–Mn2 pairs at 3.49 Å, none of the Mn1–Mn1 pairs at 3.60 Å and none at 7.38 Å", "energy_meV_per_magnetic_atom": 32}, {"order": "spins opposed in all of the Mn1–Mn2 pairs at 3.48 Å, none of the Mn2–Mn2 pairs at 3.49 Å, none of the Mn1–Mn1 pairs at 3.60 Å and none at 7.38 Å", "energy_meV_per_magnetic_atom": 60}]}, "structure": {"cell": {"a": 3.597, "c": 17.82}, "sites": [["Zr", "1a", 0, 0, 0], ["Mn", "2g", 0, 0, 0.207], ["Mn", "2g", 0, 0, 0.4021], ["Ni", "1c", 0.5, 0.5, 0], ["Ni", "2e", 0, 0.5, 0.5], ["Ni", "2h", 0.5, 0.5, 0.2052], ["Ni", "2h", 0.5, 0.5, 0.4019], ["Ni", "4i", 0, 0.5, 0.1079], ["Ni", "4i", 0, 0.5, 0.3041]], "relaxed_in": "r²SCAN", "starting_structure": "a calculated one from the Alexandria database"}, "ground_state": {"method": "r²SCAN", "program": "dft", "energy_above_hull_meV_per_atom": 22}, "notes_on_the_results": {"notes": ["By their coarse meshes of k-points, the list's energies can be several meV off.", "The polarisation is averaged over about 0.1 eV, and is negative since it favours the minority spin.", "The magnetic order is undecided, since the lowest states are too close to rank with confidence. One of them has opposed spins and no net moment, and the values are for another.", "This is the lowest state found from 26 collinear starts. The list's distances and energies, per magnetic atom, are from rougher runs with fewer k-points, on the structure relaxed from parallel spins. With the full k-points, and relaxed only where that promised a gain, the best other state lies 2.4 meV per magnetic atom higher. The list leaves out further states, from +34 up. The atoms that count as magnetic here are all of the Mn and 2/3 of the Ni."]}}